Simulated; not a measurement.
{"formula": "Cd3Al2Si3O12", "space_group": "Ia-3d", "property": "lattice thermal conductivity", "of": {"temperature_K": 300}, "method": {"name": "the phonons' Boltzmann equation with three-phonon, four-phonon and isotope scattering, and wave-like tunnelling between branches, on forces from r²SCAN", "program": "The DFT code, phono3py 4.13 and FourPhonon 1.3, with our own scripts for the force constants and the isotopes' scattering", "known_error": "In our test of r²SCAN near 300 K on 44 crystals that are bonded in three dimensions, it lay typically 13% above single crystals' measured values and 50% above polycrystals', and one in ten was off by a factor of 2. Our tests used an earlier version of our scripts."}, "notes": ["The crystal is taken as perfectly ordered, and any mixing of its elements on one kind of site, as in a solid solution, would usually lower the conductivity, and greatly if their masses differ widely.", "The conductivity is a mean over directions, for the perfect lattice as it is at 0 K, whether or not that survives to this temperature.", "The force constants were fitted to the forces in 18 randomly displaced supercells, with Born charges found by perturbation theory with r²SCAN.", "The strongest bonds set the cubic forces' share, which says little of a loosely held atom.", "The carriers' medians are weighted by the heat that each mode carries, and that of the free path needn't be the product of the other two. These medians follow whichever modes still carry the heat, so more scattering can raise them.", "Branches are counted from the lowest at each wavevector.", "The phonons' mesh has 125 wavevectors, and a listed mode's share of the heat is that of all its equivalent wavevectors together. The modes nearest Γ also stand for the longer waves that the mesh misses, so their shares, and those of the lowest frequencies, depend on the mesh.", "Tunnelling between branches is in the conductivity, and is left out of the shares of the heat and of the medians.", "Wavevectors q are in the reciprocal axes of the conventional cell.", "The remaining notes are on the crystal's structure and ground state.", "The gap in r²SCAN is typically 20 to 30% too narrow, by our tests."], "values": {"conductivity_W_per_m_K": null, "isotopically_pure_conductivity_W_per_m_K": null, "conductivity_in_100_nm_grains_W_per_m_K": 3.5, "frequency_below_which_heat_is_carried_in_100_nm_grains_cm-1": {"50%": 64, "90%": 348}, "percent_of_heat_by_the_lowest_three_branches_in_100_nm_grains": 58, "lattice_thermal_diffusivity_mm2_per_s": null, "isochoric_heat_capacity_MJ_per_m3_K": 2.73, "heat_carriers": null, "frequency_below_which_heat_is_carried_cm-1": {"50%": 56, "90%": 248}, "percent_of_heat_by_frequency_cm-1": {"0 to 50": 32, "50 to 100": 48, "100 to 150": 5, "150 to 200": 3, "200 to 250": 2, "250 to 300": 3, "300 to 350": 2, "350 to 400": 1, "over 400": 4}, "percent_of_heat_by_branch": {"1": 32, "2": 20, "3": 26, "4": 1, "5": 0, "6": 0, "7 to 240": 21}, "modes_that_carry_the_most_heat": [{"branch": 3, "at": "q = (1/5, 1/5, 0)", "equivalent_wavevectors": 12, "frequency_cm-1": 58, "speed_km_per_s": 6.6, "lifetime_ps": 28, "percent_of_heat": 22.9}, {"branch": 1, "at": "q = (1/5, 1/5, 0)", "equivalent_wavevectors": 12, "frequency_cm-1": 32, "speed_km_per_s": 3.8, "lifetime_ps": 63, "percent_of_heat": 16.9}, {"branch": 2, "at": "q = (1/5, 1/5, 0)", "equivalent_wavevectors": 12, "frequency_cm-1": 34, "speed_km_per_s": 4.1, "lifetime_ps": 25, "percent_of_heat": 7.6}, {"branch": 1, "at": "q = (2/5, 1/5, 1/5)", "equivalent_wavevectors": 24, "frequency_cm-1": 53, "speed_km_per_s": 3.3, "lifetime_ps": 22, "percent_of_heat": 6.4}, {"branch": 2, "at": "q = (2/5, 1/5, 1/5)", "equivalent_wavevectors": 24, "frequency_cm-1": 55, "speed_km_per_s": 3.4, "lifetime_ps": 17, "percent_of_heat": 5.5}, {"branch": 1, "at": "q = (2/5, 0, 0)", "equivalent_wavevectors": 6, "frequency_cm-1": 44, "speed_km_per_s": 3.5, "lifetime_ps": 37, "percent_of_heat": 3.5}, {"branch": 2, "at": "q = (2/5, 0, 0)", "equivalent_wavevectors": 6, "frequency_cm-1": 44, "speed_km_per_s": 3.5, "lifetime_ps": 37, "percent_of_heat": 3.5}, {"branch": 1, "at": "q = (3/5, 1/5, 0)", "equivalent_wavevectors": 24, "frequency_cm-1": 64, "speed_km_per_s": 2.6, "lifetime_ps": 16, "percent_of_heat": 2.6}], "heat_capacity_weighted_anharmonic_linewidth_percent_of_frequency": 1.5, "cubic_forces_at_classical_thermal_displacements_percent_of_harmonic": 13, "four_phonon_percent_of_heat_carrying_phonons_scattering": null, "tunnelling_percent_of_conductivity": null}, "structure": {"cell": {"a": 11.824}, "sites": [["Cd", "24c", 0.125, 0, 0.25], ["Al", "16a", 0, 0, 0], ["Si", "24d", 0.375, 0, 0.25], ["O", "96h", 0.0379, 0.0446, 0.651]], "relaxed_in": "r²SCAN", "starting_structure": "a calculated one from the Materials Project"}, "ground_state": {"method": "r²SCAN", "program": "dft", "energy_above_hull_meV_per_atom": 0, "magnetic_order": "none"}, "notes_on_the_results": {"notes": ["The isotopes' scattering is by Tamura's formula, with each atom's density of modes from our own sum over 4,166 wavevectors, in place of phono3py's widths.", "The bulk crystal's conductivity isn't settled, since in the relaxation-time approximation it changes by 35% between a coarser mesh of phonons and this one. That goes for the figures that rest on it too, and the value in grains and the shares of the heat are only rough.", "The conductivity would be 7% higher without four-phonon scattering, and unchanged in the relaxation-time approximation.", "Our own correction for the longest sound waves, which phono3py's mesh samples poorly, gives 19% of the conductivity.", "The grains' walls are taken to scatter every phonon. The conductivity in grains includes 1.1 W/(m K) of tunnelling, which was calculated again with the walls' scattering added to the modes' widths.", "Tunnelling isn't calculated again for the mean values without four-phonon scattering and with one isotope of each element, but is held at 1.1 W/(m K).", "By the fitted force constants, the lowest optical mode at Γ is 87 cm⁻¹, with 92% of its kinetic energy on Cd; and the lowest mode of the waves that double the cell, at N, is 69 cm⁻¹, moving the atoms mostly across the wavevector, with 76% of its kinetic energy on Cd and 14% on O. A mode can be low because its atoms are heavy, so these shares needn't show which atom is held most loosely.", "A separate calculation of its harmonic spectrum, by frozen waves, found no imaginary mode at its own wavevectors."]}, "run_times": {"this_property": ["Drawing of randomly displaced supercells: 5 s on 4 vCPUs (AMD EPYC).", "r²SCAN single point, 22 runs: from 19 s (240 atoms, 2 k-points) to 3.8 min (400 atoms, 2 k-points) on 16 vCPUs, summing to 20 min.", "r²SCAN DFPT permittivity and Born charges with their ground state (80 atoms, 3×3×3 k-mesh, further k-points of its own for the field's response): 41 s on 16 vCPUs (Intel Xeon).", "phono3py and FourPhonon, phonon Boltzmann transport with three-phonon scattering and randomly sampled four-phonon processes, after a fit of force constants to given forces (80 atoms, 125 three-phonon q-points): 15 min on 16 vCPUs (AMD EPYC).", "Together these used 9.6 vCPU-hours."]}}